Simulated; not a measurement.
{"formula": "AgScSe2", "space_group": "P2_12_12_1", "property": "large polarons", "method": {"name": "r²SCAN, by Fröhlich's model and Feynman's solution of it, from the band masses, the Born charges and the vibrations at Γ", "program": "dft", "known_error": "In our tests on six simple semiconductors and halides, the electrons' coupling lay within 20% of the value that follows from measurements in five (listed by Devreese, arXiv:cond-mat/0004497) and was half of it in CuCl (whose measured phonon we took from memory), and holes, edges of d or f bands and compounds of Pb, Bi or Po weren't tested."}, "notes": ["Spin–orbit coupling is left out. Where an edge is made of the levels of Se, other than s levels, it can change that carrier's mass severalfold, and the other values change with the mass.", "Masses are in electron masses, at the polar phonons' energy from each band edge, and α is the Fröhlich coupling. The model leaves out short-range forces, which can trap a carrier whatever its α.", "Here k is in the reciprocal vectors of the cell that is given.", "The remaining notes are on the crystal's structure and ground state.", "A real form can lie above another if it is made at high pressure or temperature. DFT can also misrank two forms, as r²SCAN puts rutile above anatase, and hcp Co above bcc.", "r²SCAN puts Cu's and Ag's filled d levels too high, so such a compound's gap is typically 0.6 to 1.1 eV too narrow, and can close."], "caution": "Some of these results are doubtful; see the notes after them.", "structure": {"cell": {"a": 3.988, "b": 6.775, "c": 13.224}, "sites": [["Ag", "4a", 0.0245, 0.2133, 0.3811], ["Sc", "4a", 0.2254, 0.7196, 0.3698], ["Se", "4a", 0.224, 0.5765, 0.7252], ["Se", "4a", 0.2303, 0.9709, 0.531]], "relaxed_in": "r²SCAN", "starting_structure": "a calculated one from the Materials Project"}, "values": {"electron_frohlich_coupling": 1.64, "electron_polaron_binding_meV": 50, "electron_polaron_mass_m_e": 2.2, "hole_frohlich_coupling": 1.02, "hole_polaron_binding_meV": 31, "hole_polaron_mass_m_e": 0.75, "mean_longitudinal_polar_phonon_meV": 30}, "ground_state": {"method": "r²SCAN", "program": "dft", "energy_above_hull_meV_per_atom": 18, "magnetic_order": "none"}, "notes_on_the_results": {"notes": ["ε∞ is 9.64 and ε₀ is 21.6, and 1/ε∞ − 1/ε₀, as a mean over directions, is 0.0574. The longitudinal polar modes that screen most lie at about 32 meV.", "Electrons, at Γ: the conductivity mass is 1.4, and α uses ⟨√m⟩² = 1.8, over 2 bands. Summed over the polar modes, α is 1.64, and with a mean phonon of 30 meV the length √(ħ/2mω) is 8.3 Å. The polaron is bound by 50.2 meV, and its mass is 2.2. With the band's anisotropy, the coupling adds to the polaron's mass, to first order, as α = 2.42 would in a round band. The bands' mixing, which is left out, would make the polaron heavier. By direction and band, the masses run from about 0.30 to 9.6 or more, so one mass stands for them only roughly. Another valley at a point near k = (0.5, 0.5, 0), 0.09 eV further from the gap, is left out.", "Holes, at Γ: the conductivity mass is 0.61, and α uses ⟨√m⟩² = 0.66. Summed over the polar modes, α is 1.02, and with a mean phonon of 30 meV the length √(ħ/2mω) is 13.8 Å. The polaron is bound by 31.0 meV, and its mass is 0.75. By direction and band, the masses run from about 0.38 to 1.3 or more, so one mass stands for them only roughly.", "Each band within 0.12 eV of an edge is calculated out to 0.4 Å⁻¹ from it, and interpolated smoothly between the calculated directions. The conductivity mass is from the carriers' mean squared speed in those bands, by Boltzmann's weights. Their kT is set to two fifths of the phonons' energy, so that a parabolic band's current would be carried at that energy.", "For the coupling and the range of masses, a band is taken as a parabola in each direction, which understates α and the polaron's mass where it flattens further out. Where it doesn't reach the phonons' energy, the parabola is fitted where it comes nearest to that, and is rough. In the coupling, a split-off band counts by its Boltzmann factor at 300 K, or is left out if it's over 0.04 eV away and flat in some direction. A polaron's mass is the conductivity mass times the factor that Feynman's whole solution gives for the ellipsoid that best fits its band.", "With so narrow a calculated gap, ε∞ and a light band's mass can be far off, and the polarons' values with them.", "The remaining notes are on the crystal's structure and ground state.", "Another structure of this formula, one from the Materials Project in space group P-3m1, lies 18 meV per atom below the crystal."]}, "run_times": {"this_property": ["r²SCAN DFPT Γ-point phonons, permittivity and Born charges with their ground state (16 atoms, 64 k-points, further k-points of its own for the field's response): 4.2 min on 16 vCPUs (Intel Xeon).", "r²SCAN single point with band energies (16 atoms, 24 k-points, bands at 56 k-points): 20 s on 16 vCPUs (Intel Xeon).", "r²SCAN single point with band energies, 3 runs (16 atoms, 24 k-points): from 28 s (bands at 12 k-points) to 42 s (bands at 22 k-points) on 4 vCPUs (AMD EPYC), summing to 1.7 min.", "r²SCAN single point with band energies (16 atoms, 24 k-points, bands at 169 k-points): 6.1 min on 4 vCPUs (Intel Xeon).", "Together these used 1.7 vCPU-hours."]}}